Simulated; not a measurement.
{"formula": "CaPbMo2O8", "space_group": "P-3m1", "property": "Bader charges", "method": {"name": "r²SCAN, with Bader's analysis of the density", "program": "our DFT code", "known_error": "In our tests on over 100 crystals, our DFT code's and VASP's mean charges of an element differed by 0.01 e in the median, and by about 0.3 e at most, in perchlorates, where our DFT code's match a calculation with all the electrons."}, "notes": ["Sites are numbered by element in the order of the structure's list, and are given only where an element's atoms differ by 0.05 e or more.", "A Bader charge is not an oxidation state: in a salt it's usually smaller, and in an alloy it also counts how the atoms share the space.", "Our own script averages the atoms' charges, and gives any maximum of the density on a bond between two like atoms of a non-metal or metalloid to those atoms.", "The values leave out spin–orbit coupling.", "The remaining notes are on the crystal's structure and ground state.", "In a wide-gap oxide of Ti, V, Nb, Ta, Mo or W, the gap in r²SCAN is typically 0 to 15% below the measured edge of absorption, by our tests.", "With spin–orbit coupling a gap in r²SCAN is usually too narrow, so it needn't be nearer the real one than the gap without."], "values": {"mean_charges_e": {"Ca": 1.67, "Pb": 1.54, "Mo": 2.71, "O": -1.08}, "charges_of_unlike_sites_e": {"O1": -0.97, "O2": -1.12}, "mean_basin_volumes_Å3": {"Ca": 12.3, "Pb": 21.6, "Mo": 11.2, "O": 18.2}}, "structure": {"cell": {"a": 5.917, "c": 7.066}, "sites": [["Ca", "1a", 0, 0, 0], ["Pb", "1b", 0, 0, 0.5], ["Mo", "2d", "1/3", "2/3", 0.2992], ["O", "2d", "1/3", "2/3", 0.5436], ["O", "6i", 0.1675, 0.8325, 0.2228]], "relaxed_in": "r²SCAN", "starting_structure": "a calculated one from the Alexandria database"}, "ground_state": {"method": "r²SCAN", "program": "our DFT code", "energy_above_hull_meV_per_atom": 85, "magnetic_order": "none"}, "notes_on_the_results": {"notes": ["The basins leave out 6% of the cell, where the density is under 0.001 electrons per bohr³."]}, "run_times": {"this_property": ["Our DFT code, r²SCAN single point with Bader charges (12 atoms, 243 k-points): 22 s on 4 vCPUs (Intel Xeon)."]}}